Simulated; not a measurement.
{"material": "amorphous Ti₆₈Ta₃₂ oxide", "family": "optical oxide films and glasses", "design": {"base": "Ti", "second": "Ta", "second_percent": 32, "third": null, "third_percent": 0, "fourth": null, "fourth_percent": 0}, "nominal_atomic_percent": {"O": 68.35, "Ta": 10.13, "Ti": 21.52}, "method": "One cell of this glass, which learned potentials quenched from the melt and DFT then relaxed. One cell's values scatter about the glass's. Springs kept the hot anions from pairing. So fast a quench leaves more disorder than a real glass has, and the composition may really crystallise or unmix. VASP then calculated the cells in r²SCAN+rVV10 at one k-point, without spin. A cell counts as relaxed if no force is over 0.15 eV/Å. A learned potential proposes how the ions follow a strain or a field, and directions in which it slides are pinned. That can leave one cell's modulus a fifth too high. The moduli are Voigt's averages, an upper bound. Neighbours are counted within 1.32 times the cation's usual distance to its three nearest anions, and their means are over the cations. The mean bond length averages each kind of bond's median. The formation energy is from the elements' crystals and molecules, whose runs had their own cutoff and k-meshes, with no correction. The electrons' responses are plain r²SCAN's. The spectrum is of independent electrons on a finer mesh, with the empty bands raised by HSE06's shift. Tauc's line is fitted where α is 30,000 to 200,000 per cm, and no gap is given where it ends well below the cells' lowest transitions. The index is at 633 nm, from ε∞ in a finite field, with that spectrum's dispersion.", "check_against_measurements": {"summary": "Against measurements on dense films and bulk glasses of oxides and oxynitrides, this method's mean error, and its root-mean-square error in a change, were: density 1% low and 5% (45 cases); Young's modulus 18% low and 21% (29 cases); index 1% high and 3% (34 cases); dielectric constant κ 3% low and 37% (76 cases); Tauc gap 13% low and 23% (31 cases, and 1 with no value). Over amorphous materials of all sorts, they were 1% high and 2% for 50 bond lengths, and 1% high and 13% for 53 coordination numbers. No formation energy or thermal conductivity was compared.", "properties": {"density": {"bar": "met", "least_change_taken_as_resolved": "12%"}, "Young's modulus": {"bar": "missed, with an error in a change of 21% (23% among films), against a bar of 11% and 64% for predicting no change", "least_change_taken_as_resolved": "26%"}, "refractive index": {"bar": "missed, with an error in a change of 4.1% among films, against a bar of 3.5% and 19% for predicting no change", "least_change_taken_as_resolved": "7%"}, "dielectric constant κ": {"bar": "missed, with an error in a change of 37% (45% among films), against a bar of 15% and 90% for predicting no change", "least_change_taken_as_resolved": "57%"}, "Tauc gap": {"bar": "missed, with an error in a change of 23%, against a bar of 9% and 39% for predicting no change", "least_change_taken_as_resolved": "26%"}, "mean bond length": {"bar": "missed, with an error in a change of 2.7% among films, against a bar of 2% and 22% for predicting no change", "least_change_taken_as_resolved": "4%"}, "mean coordination number": {"bar": "missed, with an error in a change of 13% (15% among films), against a bar of 10% and 69% for predicting no change", "least_change_taken_as_resolved": "17%"}}}, "atoms_in_the_cell": {"O": 67, "Ta": 10, "Ti": 21}, "density_g_per_cm3": 5.558, "youngs_modulus_gpa": 121.287, "mean_coordination": 5.871, "mean_bond_length_angstrom": 1.958, "formation_energy_ev_per_atom": -3.213, "bulk_modulus_gpa": 114.745, "shear_modulus_gpa": 45.809, "failures": [], "structure_from_the_learned_potential": {"cubic_cell_side_angstrom": 10.524, "positions_angstrom": {"O": [[0.505, 6.821, 1.684], [1.251, 0.499, 4.792], [2.285, 4.361, 1.877], [0.032, 8.647, 0.1], [4.446, 7.127, 8.952], [0.893, 7.731, 7.903], [2.93, 6.157, 6.515], [4.216, 3.316, 0.184], [6.349, 5.24, 8.056], [8.25, 4.615, 5.731], [9.092, 9.876, 8.422], [6.352, 0.098, 4.432], [6.244, 1.267, 10.059], [2.604, 2.395, 7.015], [6.54, 6.889, 0.184], [0.942, 5.464, 9.944], [1.594, 2.808, 9.983], [6.826, 7.973, 8.454], [5.304, 9.566, 9.789], [4.161, 8.933, 4.264], [7.626, 8.352, 2.836], [2.491, 7.556, 2.767], [4.846, 7.625, 6.243], [6.824, 5.816, 3.723], [6.2, 2.274, 7.91], [0.781, 0.503, 9.877], [4.286, 0.216, 6.445], [5.165, 9.078, 1.757], [5.081, 4.521, 6.202], [8.34, 3.598, 8.07], [1.619, 8.01, 5.189], [1.856, 5.603, 4.091], [4.959, 6.674, 1.966], [3.418, 4.741, 8.603], [3.329, 6.111, 0.457], [9.909, 3.655, 0.773], [2.931, 3.119, 4.564], [0.116, 1.997, 7.659], [0.121, 4.853, 7.235], [6.913, 1.318, 2.141], [9.983, 0.486, 1.497], [10.509, 8.899, 3.198], [0.261, 3.201, 5.002], [3.822, 0.933, 3.945], [9.059, 5.988, 9.877], [9.684, 9.073, 6.023], [10.317, 4.945, 3.06], [1.823, 10.43, 7.188], [6.083, 2.732, 4.978], [8.256, 2.111, 5.929], [1.986, 10.147, 2.222], [9.019, 0.312, 3.951], [8.834, 6.972, 7.679], [9.408, 6.909, 4.35], [8.339, 5.785, 1.832], [4.554, 0.932, 1.457], [9.015, 1.609, 10.055], [2.905, 8.593, 0.252], [7.814, 9.617, 0.459], [7.319, 8.488, 5.491], [5.128, 3.626, 2.673], [8.225, 3.277, 3.404], [3.617, 0.959, 9.005], [0.866, 2.178, 2.508], [4.225, 5.715, 4.1], [6.934, 3.607, 0.25], [6.502, 10.085, 7.274]], "Ta": [[9.458, 10.12, 10.279], [8.05, 8.778, 7.286], [7.528, 1.592, 3.941], [9.756, 3.175, 6.575], [1.831, 1.377, 8.538], [5.475, 9.427, 5.576], [6.756, 3.634, 6.684], [10.491, 6.191, 8.461], [2.751, 4.412, 10.286], [2.822, 1.221, 5.566]], "Ti": [[4.412, 5.937, 7.562], [1.266, 3.781, 3.541], [5.307, 0.459, 8.587], [0.598, 6.846, 3.565], [0.197, 2.092, 0.678], [4.617, 3.888, 4.418], [7.331, 6.392, 9.106], [4.579, 7.643, 0.136], [7.553, 2.582, 9.476], [5.549, 2.664, 1.211], [6.803, 6.828, 2.167], [0.305, 0.274, 3.18], [3.274, 5.926, 2.417], [3.378, 7.133, 5.094], [0.892, 8.948, 6.536], [3.823, 10.23, 2.644], [9.926, 5.443, 1.011], [1.503, 8.527, 1.27], [8.793, 8.701, 4.118], [8.444, 5.05, 3.876], [6.134, 10.313, 0.844]]}}, "structure_relaxed_by_dft": {"cubic_cell_side_angstrom": 10.511, "positions_angstrom": {"O": [[0.546, 6.805, 1.694], [1.247, 0.505, 4.778], [2.295, 4.382, 1.863], [0.048, 8.611, 0.099], [4.449, 7.136, 8.883], [0.902, 7.736, 7.898], [2.889, 6.202, 6.485], [4.214, 3.316, 0.116], [6.33, 5.216, 8.018], [8.225, 4.594, 5.708], [9.111, 9.844, 8.392], [6.35, 0.094, 4.469], [6.235, 1.26, 10.048], [2.622, 2.396, 7.001], [6.477, 6.785, 0.203], [0.941, 5.466, 9.949], [1.589, 2.808, 9.953], [6.906, 7.961, 8.579], [5.283, 9.532, 9.848], [4.063, 8.979, 4.339], [7.606, 8.319, 2.837], [2.487, 7.549, 2.826], [4.868, 7.567, 6.2], [6.777, 5.741, 3.703], [6.193, 2.239, 7.877], [0.785, 0.489, 9.866], [4.316, 0.226, 6.487], [5.199, 9.187, 1.907], [5.046, 4.518, 6.169], [8.328, 3.588, 8.057], [1.564, 7.987, 5.176], [1.823, 5.584, 4.135], [4.932, 6.81, 2.007], [3.38, 4.757, 8.549], [3.404, 6.089, 0.428], [9.898, 3.636, 0.765], [2.921, 3.137, 4.538], [0.123, 1.973, 7.629], [0.127, 4.82, 7.241], [6.872, 1.317, 2.15], [9.978, 0.467, 1.483], [10.492, 8.88, 3.202], [0.253, 3.198, 4.982], [3.862, 0.99, 3.969], [9.057, 5.987, 9.865], [9.664, 9.065, 6.002], [10.312, 4.93, 3.038], [1.843, 10.424, 7.15], [6.069, 2.744, 4.949], [8.237, 2.085, 5.909], [1.967, 10.145, 2.234], [8.998, 0.297, 3.94], [8.83, 6.916, 7.616], [9.38, 6.888, 4.347], [8.357, 5.804, 1.842], [4.5, 0.988, 1.422], [9.011, 1.582, 10.028], [2.93, 8.574, 0.325], [7.8, 9.605, 0.463], [7.302, 8.452, 5.498], [5.102, 3.664, 2.616], [8.23, 3.258, 3.384], [3.613, 0.943, 8.996], [0.873, 2.165, 2.494], [4.193, 5.72, 4.07], [6.947, 3.601, 0.227], [6.478, 9.992, 7.313]], "Ta": [[9.455, 10.081, 10.257], [8.058, 8.716, 7.287], [7.507, 1.585, 3.961], [9.74, 3.166, 6.557], [1.826, 1.384, 8.529], [5.464, 9.391, 5.599], [6.736, 3.638, 6.673], [10.478, 6.187, 8.443], [2.742, 4.434, 10.25], [2.833, 1.193, 5.581]], "Ti": [[4.378, 5.924, 7.479], [1.294, 3.784, 3.546], [5.297, 0.448, 8.583], [0.587, 6.825, 3.582], [0.213, 2.076, 0.675], [4.609, 3.895, 4.373], [7.314, 6.322, 9.128], [4.62, 7.697, 0.038], [7.56, 2.552, 9.454], [5.523, 2.682, 1.163], [6.775, 6.797, 2.185], [0.291, 0.293, 3.185], [3.294, 5.957, 2.37], [3.344, 7.16, 5.025], [0.876, 8.942, 6.529], [3.81, 10.296, 2.634], [9.94, 5.424, 1.014], [1.496, 8.529, 1.304], [8.778, 8.689, 4.116], [8.438, 5.022, 3.84], [6.156, 10.335, 0.916]]}}, "run_times": ["melt and quench on the learned potential PET-MAD-S 1.6 (with VASP's single points, to correct its pressure), 6 runs (98 to 101 atoms): 7,466 to 9,910 s each on 4 vCPUs (AMD EPYC).", "r²SCAN+rVV10 relaxation in VASP, 6 runs (98 to 101 atoms): 348 to 2,146 s each on 16 vCPUs (AMD EPYC, Intel Xeon).", "r²SCAN response to a field in VASP, 4 runs (98 to 101 atoms): 1,794 to 2,245 s each on 16 vCPUs (AMD EPYC, Intel Xeon).", "r²SCAN+rVV10 force constants in VASP, 4 runs (98 to 101 atoms): 649 to 1,600 s each on 16 vCPUs (AMD EPYC, Intel Xeon).", "r²SCAN+rVV10 elastic constants in VASP, 6 runs (98 to 101 atoms): 1,229 to 3,442 s each on 16 vCPUs (AMD EPYC, Intel Xeon).", "HSE06 levels in VASP, 4 runs (98 to 101 atoms): 286 to 361 s each on 16 vCPUs (AMD EPYC).", "r²SCAN optical spectrum in VASP, 4 runs (98 to 101 atoms): 700 to 1,177 s each on 16 vCPUs (AMD EPYC)."]}